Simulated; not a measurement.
{"formula": "MgPTe3", "space_group": "R-3", "property": "one free layer's structure and bands, and the energy to peel it off the crystal", "method": {"name": "r²SCAN+rVV10, with HSE06 for the gap that is marked so", "program": "dft", "known_error": "In our tests its exfoliation energies lay within the wide scatter of measurements for three crystals and 35% under the one measurement for a fourth, the gaps of 11 monolayers were on average a fifth narrower than tunnelling spectra give on a substrate (which itself narrows them), and the ionisation energies of three dichalcogenides were within 0.15 eV of the usual values on a substrate, so that with the narrow gaps their affinities came out 0.4 to 0.6 eV too large, while wide-gap BN's ionisation energy was 1.5 eV too small. Those tests were all without HSE06."}, "notes": ["The layer's other figures leave out spin–orbit coupling.", "The shortest contact between the crystal's layers is Te–Te.", "The layer was relaxed with about 14 Å of vacuum between its images, keeping its symmetry, and wasn't tested for distortions or unstable vibrations. Its cell is converged to about 0.3% by its stress, with any steps made between relaxations in fixed cells.", "The space group and the ground state are the bulk crystal's, as are the sizes of the errors in the later notes, though their warnings about the method hold for the layer too.", "The remaining notes are on the crystal's structure and ground state.", "The gap in r²SCAN+rVV10 is typically 20 to 30% too narrow, by our tests."], "caution": "Some of these results are doubtful; see the notes after them.", "values": {"exfoliation_energy_meV_per_Å2": 16.4, "exfoliation_energy_meV_per_atom": 69, "layer_band_gap_eV": 1.26, "layer_gap_is_direct": true, "layer_valence_top_at": "K", "layer_conduction_bottom_at": "K", "layer_band_gap_hse06_eV": 1.68, "layer_band_gap_with_spin_orbit_eV": 1.26, "layer_ionisation_energy_eV": 5.54, "layer_electron_affinity_eV": 4.28, "layer_magnetic_order": "none", "layer_thickness_between_outermost_nuclei_Å": 3.69, "layer_strain_when_freed_percent": -0.2, "layer_spacing_in_the_crystal_Å": 7.12, "shortest_contact_between_layers_Å": 4.11}, "structure": {"free_layer": {"layer_group_in_its_standard_setting": "p-31m", "cell": {"a": 6.958, "b": 6.958, "gamma": 120.0}, "columns": ["element", "x", "y", "height_Å"], "atoms": [["Mg", 0.3333, 0.6667, 0.0], ["Mg", 0.6667, 0.3333, 0.0], ["P", 0.0, 0.0, -1.126], ["P", 0.0, 0.0, 1.126], ["Te", 0.0, 0.3355, -1.843], ["Te", 0.3355, 0.0, -1.843], ["Te", 0.6645, 0.6645, -1.843], ["Te", 0.0, 0.6645, 1.843], ["Te", 0.3355, 0.3355, 1.843], ["Te", 0.6645, 0.0, 1.843]], "relaxed_in": "r²SCAN+rVV10"}, "bulk_crystal": {"cell": {"a": 6.971, "c": 21.363}, "sites": [["Mg", "6c", 0, 0, 0.1707], ["P", "6c", 0, 0, 0.4473], ["Te", "18f", 0.0044, 0.3248, 0.0805]], "relaxed_in": "r²SCAN+rVV10", "starting_structure": "a calculated one from the Alexandria database"}}, "ground_state": {"method": "r²SCAN+rVV10", "program": "dft", "energy_above_hull_meV_per_atom": 47, "magnetic_order": "none"}, "notes_on_the_results": {"notes": ["Where the edges lie is less sure than the gap, since other valleys may come close.", "In HSE06, by the DFT code, at the same positions and without spin–orbit coupling, the layer's gap is 1.68 eV, direct or nearly so. The crystal's gap in HSE06 is 1.79 eV.", "In the DFT code's r²SCAN+rVV10, the layer's gap is 1.26 eV with spin–orbit coupling and 1.26 eV without."]}, "run_times": {"this_property": ["r²SCAN+rVV10 single point, 12 runs (10 atoms): from 10 s to 21 s (both of those: 4×4×4 k-mesh) on 4 vCPUs (AMD EPYC), summing to 2.8 min.", "r²SCAN+rVV10 relaxation in a fixed cell, 3 runs (10 atoms, 16 k-points, cell with vacuum): from 9 s to 12 s (both of those: 6 steps) on 16 vCPUs, summing to 31 s.", "r²SCAN+rVV10 single point with band energies, 4 runs (10 atoms, cell with vacuum): from 9 s (16 k-points, bands at 19 k-points) to 11 s (12 k-points, bands at 19 k-points) on 16 vCPUs (AMD EPYC), summing to 42 s.", "HSE06 single point with band energies (10 atoms, 32 k-points, bands at 4 k-points, cell with vacuum): 51 s on 32 vCPUs (AMD EPYC).", "HSE06 single point with band energies (10 atoms, 4×4×4 k-mesh, bands at 3 k-points): 40 s on 16 vCPUs (AMD EPYC).", "r²SCAN+rVV10+SOC single point with band energies (10 atoms, 12 k-points, bands at 9 k-points, cell with vacuum): 14 s on 16 vCPUs (AMD EPYC).", "Together these used 72 vCPU-minutes."]}}